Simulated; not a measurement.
{"formula": "Sr2Ir3CuGe4", "space_group": "P-4m2", "property": "plasma frequency and Fermi velocity", "method": {"name": "r²SCAN", "program": "The DFT code and BoltzTraP2 26.3.1", "known_error": "In our tests on 28 metals, its plasma frequencies missed the measured ones by 13% in the median and were mostly too high, most of all in the magnets Fe and FeSn, at 1.7 and 2.6 times the measured."}, "notes": ["BoltzTraP2 interpolated the bands from 276 irreducible k-points. The sums over the Fermi surface are at 300 K, without spin–orbit coupling. The plasma frequency is Drude's, unscreened. All electrons are taken to have one mean free path λ, which isn't calculated. Correlations that make electrons heavier are left out."], "values": {"plasma_frequency_eV": 3.89, "rms_fermi_velocity_1e5_m_per_s": 4.53, "resistivity_times_mean_free_path_1e-16_ohm_m2": 15.7, "lowest_plasma_frequency_eV": 2.15, "highest_plasma_frequency_eV": 4.51, "resistivity_times_mean_free_path_along_best_axis_1e-16_ohm_m2": 11.9, "resistivity_times_mean_free_path_along_worst_axis_1e-16_ohm_m2": 45.5}, "structure": {"cell": {"a": 4.329, "c": 10.065}, "sites": [["Sr", "2g", 0, 0.5, 0.2507], ["Ir", "1a", 0, 0, 0], ["Ir", "2g", 0, 0.5, 0.6252], ["Cu", "1b", 0.5, 0.5, 0], ["Ge", "1c", 0.5, 0.5, 0.5], ["Ge", "1d", 0, 0, 0.5], ["Ge", "2g", 0, 0.5, 0.8742]], "relaxed_in": "r²SCAN", "starting_structure": "a calculated one from the Alexandria database"}, "ground_state": {"method": "r²SCAN", "program": "dft", "energy_above_hull_meV_per_atom": 96, "magnetic_order": "none"}, "notes_on_the_results": {"notes": ["The plasma frequency is 4.51 eV in the ab plane and 2.15 along c, with a root mean square of 3.89. On their own k-mesh, these sums have 0.53 states per eV and atom at the Fermi level.", "The resistivity times λ is 11.9 × 10⁻¹⁶ Ω m² in the ab plane and 45.5 along c, with a harmonic mean of 15.7."]}, "run_times": {"this_property": ["r²SCAN single point with band energies (10 atoms, 256 k-points, bands at 50 k-points): 29 s on 4 vCPUs (AMD EPYC).", "r²SCAN single point with band energies, 4 runs (10 atoms, 256 k-points): from 15 s (bands at 126 k-points) to 38 s (bands at 320 k-points) on 16 vCPUs (AMD EPYC), summing to 99 s.", "BoltzTraP2, band interpolation and Boltzmann transport, 3 runs (10 atoms, 8 bands): from 4 s (50 irreducible k-points) to 5 s (276 irreducible k-points) on 4 vCPUs (Intel Xeon), summing to 13 s.", "Together these used 29 vCPU-minutes."]}}